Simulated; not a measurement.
{"formula": "C18H12N4O4", "space_group": "P-1", "property": "band gap", "method": {"name": "HSE06, without phonons or spin–orbit coupling, but for the values that name the coupling", "program": "dft", "known_error": "In our tests on crystals of molecules or rare-gas atoms, HSE06's gap was 2 to 4.6 eV narrower than our G₀W₀'s and 3.8 narrower than one measured band gap, though 0.3 above one edge of absorption."}, "notes": ["Coordinates of k are in the reciprocal axes of the conventional cell."], "values": {"band_gap_eV": 4.04, "gap_type": "indirect", "valence_top_at": "zone-boundary point k = (0.5, −0.5, 0.5)", "conduction_bottom_at": "zone-boundary point k = (0.5, −0.5, 0)", "least_direct_gap_eV": 4.07, "least_direct_gap_at": "zone-boundary point k = (0.5, −0.5, 0)", "band_gap_with_spin_orbit_eV": 4.04}, "structure": {"cell": {"a": 7.238, "b": 8.963, "c": 12.708, "alpha": 100.6, "beta": 93.98, "gamma": 116.46}, "sites": [["C", "2i", 0.1333, -0.0013, 0.2241], ["C", "2i", 0.1415, 0.9046, 0.298], ["C", "2i", 0.2005, 0.1738, 0.2619], ["C", "2i", 0.2103, 0.9779, 0.4091], ["C", "2i", 0.2156, 0.4382, 0.1998], ["C", "2i", 0.2136, 0.8719, 0.4867], ["C", "2i", 0.2263, 0.2666, 0.0794], ["C", "2i", 0.2476, 0.5383, 0.6415], ["C", "2i", 0.2614, 0.5369, 0.0188], ["C", "2i", 0.2626, 0.4764, 0.91], ["C", "2i", 0.2706, 0.2527, 0.3721], ["C", "2i", 0.2732, 0.1543, 0.4447], ["C", "2i", 0.2743, 0.6981, 0.0555], ["C", "2i", 0.2735, 0.5782, 0.8375], ["C", "2i", 0.2839, 0.7963, 0.9814], ["C", "2i", 0.2837, 0.7404, 0.8714], ["C", "2i", 0.2968, 0.8495, 0.7935], ["C", "2i", 0.3508, 0.2053, 0.6413], ["H", "2i", 0.0971, 0.8581, 0.5399], ["H", "2i", 0.0733, 0.9379, 0.1386], ["H", "2i", 0.0903, 0.7684, 0.2694], ["H", "2i", 0.1664, 0.7826, 0.7248], ["H", "2i", 0.1803, 0.7438, 0.4432], ["H", "2i", 0.2564, 0.3527, 0.8809], ["H", "2i", 0.2792, 0.7461, 0.1407], ["H", "2i", 0.294, 0.9665, 0.8337], ["H", "2i", 0.2939, 0.9219, 0.0094], ["H", "2i", 0.3209, 0.3883, 0.4024], ["H", "2i", 0.3656, 0.9287, 0.54], ["H", "2i", 0.4411, 0.8868, 0.759], ["O", "2i", 0.2021, 0.5373, 0.2717], ["O", "2i", 0.2278, 0.1625, 0.0066], ["O", "2i", 0.2249, 0.5466, 0.5512], ["O", "2i", 0.3703, 0.1941, 0.7313], ["N", "2i", 0.1973, 0.2718, 0.1888], ["N", "2i", 0.2483, 0.4343, 0.0911], ["N", "2i", 0.2757, 0.5124, 0.7298], ["N", "2i", 0.3405, 0.2383, 0.5541]], "relaxed_in": "r²SCAN+rVV10", "starting_structure": "a measured one from the Crystallography Open Database"}, "ground_state": {"method": "r²SCAN+rVV10", "program": "dft", "energy_above_hull_meV_per_atom": 252, "band_gap_eV": 3.27, "magnetic_order": "none"}, "notes_on_the_results": {"notes": ["At their nearest, the two edges' k-points lie 0.26 Å⁻¹ apart.", "Spin–orbit coupling doesn't change the gap in r²SCAN on this structure, and so is taken not to change HSE06's.", "The remaining notes are on the crystal's structure and ground state.", "Its volume ends 7% smaller than in the measured structure from which it began. The calculation leaves out thermal and zero-point expansion."]}, "run_times": {"this_property": ["HSE06 single point with band energies (76 atoms, 12 k-points, bands at 9 k-points): 1.7 min on 32 vCPUs (Intel Xeon).", "r²SCAN single point, 2 runs (76 atoms): 7 s (18 k-points) and 63 s (75 k-points) on 16 vCPUs.", "r²SCAN single point with band energies, 3 runs (76 atoms, 18 k-points): from 10 s (bands at 15 k-points) to 58 s (bands at 60 k-points) on 16 vCPUs, summing to 98 s.", "r²SCAN+SOC single point with band energies (76 atoms, 18 k-points, with a search for the band edges over many further k-points): 26 s on 16 vCPUs (AMD EPYC).", "Together these used 1.8 vCPU-hours.", "Of these, the runs added for a study of the band edges with spin–orbit coupling (methods run: r²SCAN, r²SCAN+SOC) used 52 vCPU-minutes.", "A calculation may also rest on runs that weren't added for it."]}}